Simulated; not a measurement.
{"material": "BeAu on Si(001)", "family": "metallic compounds on silicon and germanium", "design": {"semiconductor": "Si", "face": "(001)", "contact": "BeAu"}, "name": "BeAu on Si(001)", "semiconductor": "Si", "semiconductor_face": "(001)", "contact": "BeAu", "contact_structure": "relaxed from COD 1510595", "contact_space_group": "P2_13", "spin": "none, so any magnetic order is left out", "terminating_element": null, "segregated_element": null, "method": "Periodic cells of alternating semiconductor and contact, each with two interfaces and its own orientation of the contact, which takes the strain. The learned potential PET-MAD chose each cell's endings and arrangement. Our DFT code then relaxed all but the semiconductor's middle in r²SCAN (PAW, 480 eV). A barrier joins r²SCAN's Fermi level to the bulk's HSE06 band edges through the electrostatic potential in that middle, with spin–orbit coupling in the valence edge. It and the interface energy are means of the cell's two interfaces. The interface energy is against the bulk semiconductor and the strained contact, whose strain energy is the learned potential's, at the chemical potentials given, and against the pure element for any added atoms. A relaxation has settled once its forces are under 0.12 eV/Å and the next step promises under 0.03 eV, or once they are under 0.35 eV/Å and two steps have gained under 0.03 eV.", "check_against_measurements": {"summary": "This method failed its comparison with measurements on such contacts. Against published barriers of 12 compound contacts on Si and Ge, half of them sputtered nitrides and most with one reading, it was 0.30 eV off (root mean square). The difference between two contacts was 0.36 eV off, which is worse than the 0.26 eV of predicting none, and had the right sign in only 7 of 18 pairs that differ by 0.2 eV or more. Three of the nitrides, including the worst miss, had an amorphous layer at the interface, which the calculation lacks, but it fails without them too. SiGe and interface energies are unchecked. So these values are this method's, and aren't known to be a real contact's.", "properties": {}}, "notes": ["every interface is clean and at 0 K; the search lets the outer 3 to 4 Å of each crystal mix, which for a reactive metal can take up most or all of the contact, as that may be only 11 Å thick", "the search is short and can miss the lowest arrangement, and the barriers have no image lowering or band bending", "the k-mesh is shifted to leave out the zone's centre, so states at a band's very edge aren't sampled; a negative barrier means that the Fermi level lies in the band, and its size is rough", "VASP supplied the band edges' small steps from the k-mesh to the true extrema, and the spin–orbit shift"], "electron_barrier_eV": 0.65, "hole_barrier_eV": 0.46, "hse06_band_gap_eV": 1.12, "interface_energy_J_per_m2": 0.81, "values_are": "means over the cells", "cells_without_a_result": 0, "barrier_standard_error_eV": 0.1, "barrier_standard_error_is": "from the 0.14 eV by which such a contact's cells usually scatter", "chemical_potentials_against_the_elements_eV": {"Si": 0.0, "Be": -0.13, "Au": -0.13}, "cells": [{"contact_face": "(110)", "contact_strains_percent": [0.5, -5.2], "area_angstrom2": 88.8, "formula": "Au47Be39Si114", "electron_barrier_eV": 0.66, "hole_barrier_eV": 0.45, "interface_energy_J_per_m2": 0.77, "k_mesh": [4, 2, 1], "largest_force_eV_per_angstrom": 0.059, "relaxation_settled": true, "thickest_mixed_layer_angstrom": 0.0, "contact_atoms": 86, "contact_atoms_over_3.6_angstrom_from_the_semiconductors": 60, "structure_from_the_learned_potential": {"lattice_angstrom": [[7.693, 0.0, 0.0], [0.0, 11.539, 0.0], [-1.244, 4.252, 39.148]], "species": ["Be", "Be", "Be", "Be", "Be", "Be", "Be", "Be", "Be", "Au", "Au", "Au", "Au", "Au", "Au", "Au", "Au", "Au", "Be", "Be", "Au", "Be", "Au", "Au", "Au", "Si", "Si", "Si", "Si", "Si", "Si", "Si", "Si", "Si", "Si", "Si", "Si", "Si", "Si", "Si", "Si", "Si", "Si", "Si", "Si", "Si", "Si", "Si", "Si", "Si", "Si", "Si", "Si", "Si", "Si", "Si", "Si", "Si", "Si", "Si", "Si", "Si", "Si", "Si", "Si", "Si", "Si", "Si", "Si", "Si", "Si", "Si", "Si", "Si", "Si", "Si", "Si", "Si", "Si", "Si", "Si", "Si", "Si", "Si", "Si", "Si", "Si", "Si", "Si", "Si", "Si", "Si", "Si", "Si", "Si", "Si", "Si", "Si", "Si", "Si", "Si", "Si", "Si", "Si", "Si", "Si", "Si", "Si", "Si", "Si", "Si", "Si", "Si", "Si", "Si", "Si", "Si", "Si", "Si", "Si", "Si", "Si", "Si", "Si", "Si", "Si", "Si", "Si", "Si", "Si", "Si", "Si", "Si", "Si", "Si", "Si", "Si", "Si", "Si", "Au", "Au", "Au", "Au", "Au", "Au", "Au", "Au", "Au", "Be", "Au", "Be", "Be", "Be", "Be", "Be", "Be", "Be", "Be", "Be", "Be", "Au", "Au", "Be", "Au", "Au", "Au", "Au", "Au", "Au", "Au", "Au", "Au", "Au", "Be", "Be", "Be", "Be", "Be", "Be", "Be", "Be", "Be", "Be", "Be", "Be", "Au", "Au", "Au", "Au", "Au", "Au", "Au", "Au", "Au", "Au", "Au", "Au", "Be", "Be", "Be"], "cartesian_positions_angstrom": [[7.279, 3.702, -16.07], [2.11, 11.378, -16.053], [4.723, 7.504, -15.986], [7.245, 6.73, -15.685], [4.692, 10.593, -15.673], [2.024, 2.812, -15.611], [2.176, 7.441, -15.226], [7.254, 11.302, -15.22], [4.64, 3.633, -15.169], [1.33, 5.096, -15.134], [3.821, 1.256, -15.123], [6.382, 8.987, -15.116], [6.409, 2.108, -14.527], [1.334, 9.747, -14.508], [3.9, 5.91, -14.402], [6.432, 4.896, -13.926], [1.23, 1.086, -13.866], [3.82, 8.656, -13.742], [3.2, 11.073, -13.655], [0.574, 3.399, -13.59], [0.501, 7.243, -13.493], [5.817, 7.288, -13.502], [5.584, 11.159, -13.384], [2.966, 3.424, -13.346], [1.846, 10.615, -11.822], [7.317, 0.08, -11.728], [6.98, 3.899, -11.579], [4.505, 3.875, -11.528], [4.542, 7.726, -11.501], [4.147, 11.509, -11.454], [7.017, 7.662, -11.401], [7.533, 1.957, -10.303], [7.627, 9.64, -10.275], [3.949, 5.788, -10.266], [3.918, 1.965, -10.234], [7.565, 5.736, -10.193], [4.014, 9.59, -10.132], [1.875, 1.947, -9.01], [1.924, 5.766, -8.992], [1.944, 9.584, -8.929], [5.752, 1.93, -8.767], [5.743, 5.781, -8.733], [5.853, 9.67, -8.703], [1.918, 0.014, -7.584], [1.91, 3.849, -7.575], [1.928, 7.662, -7.542], [5.749, 3.847, -7.42], [5.801, 7.709, -7.415], [5.784, 0.041, -7.395], [3.814, 0.005, -6.131], [3.803, 3.841, -6.127], [3.836, 7.696, -6.126], [0.043, 0.007, -6.118], [0.016, 3.849, -6.132], [0.041, 7.686, -6.111], [3.846, 1.923, -4.76], [3.846, 5.77, -4.76], [3.846, 9.616, -4.76], [0.0, 1.923, -4.76], [0.0, 5.77, -4.76], [0.0, 9.616, -4.76], [5.77, 9.616, -3.4], [5.77, 1.923, -3.4], [5.77, 5.77, -3.4], [1.923, 9.616, -3.4], [1.923, 1.923, -3.4], [1.923, 5.77, -3.4], [5.77, 11.539, -2.04], [5.77, 3.846, -2.04], [5.77, 7.693, -2.04], [1.923, 11.539, -2.04], [1.923, 3.846, -2.04], [1.923, 7.693, -2.04], [0.0, 7.693, -0.68], [0.0, 0.0, -0.68], [0.0, 3.846, -0.68], [3.846, 7.693, -0.68], [3.846, 0.0, -0.68], [3.846, 3.846, -0.68], [0.0, 9.616, 0.68], [0.0, 1.923, 0.68], [0.0, 5.77, 0.68], [3.846, 9.616, 0.68], [3.846, 1.923, 0.68], [3.846, 5.77, 0.68], [1.923, 5.77, 2.04], [1.923, 9.616, 2.04], [1.923, 1.923, 2.04], [5.77, 5.77, 2.04], [5.77, 9.616, 2.04], [5.77, 1.923, 2.04], [1.923, 7.693, 3.4], [1.923, 11.539, 3.4], [1.923, 3.846, 3.4], [5.77, 7.693, 3.4], [5.77, 11.539, 3.4], [5.77, 3.846, 3.4], [3.846, 3.846, 4.76], [3.846, 7.693, 4.76], [3.846, 0.0, 4.76], [0.0, 3.846, 4.76], [0.0, 7.693, 4.76], [0.0, 0.0, 4.76], [3.842, 5.777, 6.117], [3.841, 9.62, 6.14], [3.852, 1.909, 6.129], [7.689, 5.778, 6.108], [7.695, 9.62, 6.128], [7.687, 1.911, 6.116], [5.772, 5.773, 7.466], [1.913, 1.892, 7.472], [1.91, 5.802, 7.47], [5.78, 1.88, 7.499], [5.777, 9.642, 7.496], [1.911, 9.602, 7.514], [1.93, 3.852, 8.762], [5.798, 3.83, 8.8], [5.757, 7.707, 8.819], [1.897, 11.525, 8.88], [1.887, 7.687, 8.91], [5.781, 11.524, 8.942], [3.847, 3.849, 10.09], [0.044, 3.828, 10.142], [3.872, 7.717, 10.205], [3.797, 11.534, 10.254], [7.603, 7.678, 10.264], [0.034, 11.507, 10.345], [3.926, 5.736, 11.47], [3.841, 1.992, 11.523], [7.654, 5.696, 11.562], [0.13, 1.987, 11.603], [3.75, 9.609, 11.65], [7.595, 9.548, 11.743], [1.979, 5.839, 12.717], [5.815, 2.143, 12.756], [5.755, 5.347, 12.962], [2.027, 2.191, 13.05], [5.618, 9.755, 13.087], [1.842, 9.204, 13.074], [2.682, 11.416, 13.926], [5.493, 7.501, 14.072], [5.373, 0.383, 14.352], [2.395, 4.248, 14.428], [2.375, 7.318, 14.636], [5.389, 3.545, 14.704], [0.16, 10.949, 14.94], [7.125, 5.702, 15.511], [4.336, 9.525, 15.543], [4.545, 5.67, 15.524], [1.644, 1.87, 15.574], [1.898, 9.457, 15.592], [6.98, 1.756, 15.564], [3.492, 0.145, 16.236], [6.106, 7.837, 16.32], [0.884, 3.983, 16.347], [3.599, 3.401, 16.462], [0.882, 7.212, 16.57], [6.059, 10.933, 16.596], [3.44, 7.826, 16.974], [6.018, 4.012, 17.053], [2.626, 5.53, 17.078], [5.167, 1.633, 17.084], [0.899, 0.1, 17.132], [0.074, 9.277, 17.216], [2.656, 10.098, 17.905], [5.19, 6.266, 17.884], [0.038, 2.398, 17.916], [5.208, 9.12, 18.332], [0.087, 5.279, 18.32], [2.649, 1.43, 18.269], [6.814, 11.438, 18.912], [1.721, 7.579, 18.932], [4.231, 3.758, 18.867], [4.425, 11.455, 18.944], [6.997, 7.575, 18.954], [1.848, 3.724, 18.944], [3.429, 5.969, 19.643], [5.985, 2.137, 19.618], [0.9, 9.835, 19.644], [3.443, 8.969, 20.047], [6.005, 5.126, 19.984], [0.899, 1.273, 20.016], [6.016, 9.751, 20.561], [0.891, 5.893, 20.546], [3.454, 2.057, 20.51], [5.206, 7.349, 20.646], [0.094, 3.48, 20.654], [2.669, 11.21, 20.643], [0.081, 8.202, 21.299], [2.639, 4.346, 21.28], [5.224, 0.522, 21.296], [2.636, 7.231, 21.727], [5.206, 3.392, 21.652], [0.098, 11.087, 21.685], [4.31, 9.532, 22.36], [6.861, 5.665, 22.323], [1.81, 1.816, 22.385], [1.881, 9.514, 22.382], [4.416, 5.653, 22.358], [7.011, 1.829, 22.398]]}, "structure_relaxed_in_r2scan": {"lattice_angstrom": [[7.693, 0.0, 0.0], [0.0, 11.539, 0.0], [-1.243, 4.295, 39.148]], "species": ["Be", "Be", "Be", "Be", "Be", "Be", "Be", "Be", "Be", "Au", "Au", "Au", "Au", "Au", "Au", "Au", "Au", "Au", "Be", "Be", "Au", "Be", "Au", "Au", "Au", "Si", "Si", "Si", "Si", "Si", "Si", "Si", "Si", "Si", "Si", "Si", "Si", "Si", "Si", "Si", "Si", "Si", "Si", "Si", "Si", "Si", "Si", "Si", "Si", "Si", "Si", "Si", "Si", "Si", "Si", "Si", "Si", "Si", "Si", "Si", "Si", "Si", "Si", "Si", "Si", "Si", "Si", "Si", "Si", "Si", "Si", "Si", "Si", "Si", "Si", "Si", "Si", "Si", "Si", "Si", "Si", "Si", "Si", "Si", "Si", "Si", "Si", "Si", "Si", "Si", "Si", "Si", "Si", "Si", "Si", "Si", "Si", "Si", "Si", "Si", "Si", "Si", "Si", "Si", "Si", "Si", "Si", "Si", "Si", "Si", "Si", "Si", "Si", "Si", "Si", "Si", "Si", "Si", "Si", "Si", "Si", "Si", "Si", "Si", "Si", "Si", "Si", "Si", "Si", "Si", "Si", "Si", "Si", "Si", "Si", "Si", "Si", "Si", "Si", "Au", "Au", "Au", "Au", "Au", "Au", "Au", "Au", "Au", "Be", "Au", "Be", "Be", "Be", "Be", "Be", "Be", "Be", "Be", "Be", "Be", "Au", "Au", "Be", "Au", "Au", "Au", "Au", "Au", "Au", "Au", "Au", "Au", "Au", "Be", "Be", "Be", "Be", "Be", "Be", "Be", "Be", "Be", "Be", "Be", "Be", "Au", "Au", "Au", "Au", "Au", "Au", "Au", "Au", "Au", "Au", "Au", "Au", "Be", "Be", "Be"], "cartesian_positions_angstrom": [[7.303, 3.652, -16.095], [2.093, 11.361, -16.039], [4.74, 7.45, -15.985], [7.252, 6.772, -15.687], [4.72, 10.644, -15.658], [1.981, 2.824, -15.597], [2.176, 7.404, -15.247], [7.274, 11.274, -15.25], [4.653, 3.614, -15.192], [1.344, 5.091, -15.157], [3.809, 1.252, -15.15], [6.368, 8.99, -15.133], [6.412, 2.091, -14.547], [1.358, 9.725, -14.518], [3.922, 5.862, -14.411], [6.475, 4.884, -13.97], [1.24, 1.083, -13.881], [3.848, 8.593, -13.783], [3.244, 11.002, -13.704], [0.577, 3.372, -13.628], [0.497, 7.26, -13.493], [5.853, 7.246, -13.554], [5.6, 11.198, -13.359], [3.005, 3.413, -13.362], [1.826, 10.607, -11.849], [7.309, 0.108, -11.69], [6.91, 3.928, -11.599], [4.458, 3.875, -11.488], [4.565, 7.761, -11.513], [4.125, 11.514, -11.44], [7.026, 7.669, -11.4], [7.528, 2.002, -10.314], [7.639, 9.632, -10.27], [3.945, 5.817, -10.262], [3.915, 1.959, -10.211], [7.537, 5.74, -10.185], [4.014, 9.596, -10.122], [1.864, 1.948, -9.004], [1.912, 5.767, -8.992], [1.942, 9.572, -8.909], [5.76, 1.934, -8.758], [5.729, 5.779, -8.72], [5.856, 9.678, -8.698], [1.913, 0.017, -7.59], [1.908, 3.851, -7.576], [1.925, 7.651, -7.536], [5.74, 3.851, -7.41], [5.804, 7.71, -7.412], [5.782, 0.046, -7.39], [3.807, 0.006, -6.132], [3.795, 3.839, -6.122], [3.836, 7.698, -6.127], [0.044, 0.006, -6.116], [0.014, 3.849, -6.132], [0.041, 7.688, -6.106], [3.846, 1.923, -4.76], [3.846, 5.77, -4.76], [3.846, 9.616, -4.76], [0.0, 1.923, -4.76], [0.0, 5.77, -4.76], [0.0, 9.616, -4.76], [5.77, 9.616, -3.4], [5.77, 1.923, -3.4], [5.77, 5.77, -3.4], [1.923, 9.616, -3.4], [1.923, 1.923, -3.4], [1.923, 5.77, -3.4], [5.77, 11.539, -2.04], [5.77, 3.846, -2.04], [5.77, 7.693, -2.04], [1.923, 11.539, -2.04], [1.923, 3.846, -2.04], [1.923, 7.693, -2.04], [0.0, 7.693, -0.68], [0.0, 0.0, -0.68], [0.0, 3.846, -0.68], [3.846, 7.693, -0.68], [3.846, 0.0, -0.68], [3.846, 3.846, -0.68], [0.0, 9.616, 0.68], [0.0, 1.923, 0.68], [0.0, 5.77, 0.68], [3.846, 9.616, 0.68], [3.846, 1.923, 0.68], [3.846, 5.77, 0.68], [1.923, 5.77, 2.04], [1.923, 9.616, 2.04], [1.923, 1.923, 2.04], [5.77, 5.77, 2.04], [5.77, 9.616, 2.04], [5.77, 1.923, 2.04], [1.923, 7.693, 3.4], [1.923, 11.539, 3.4], [1.923, 3.846, 3.4], [5.77, 7.693, 3.4], [5.77, 11.539, 3.4], [5.77, 3.846, 3.4], [3.846, 3.846, 4.76], [3.846, 7.693, 4.76], [3.846, 0.0, 4.76], [0.0, 3.846, 4.76], [0.0, 7.693, 4.76], [0.0, 0.0, 4.76], [3.838, 5.775, 6.119], [3.84, 9.619, 6.14], [3.849, 1.908, 6.13], [7.688, 5.776, 6.11], [7.694, 9.62, 6.127], [7.683, 1.911, 6.117], [5.768, 5.766, 7.468], [1.909, 1.893, 7.473], [1.908, 5.801, 7.476], [5.775, 1.874, 7.502], [5.777, 9.646, 7.496], [1.909, 9.594, 7.515], [1.92, 3.851, 8.767], [5.796, 3.821, 8.802], [5.756, 7.706, 8.804], [1.889, 11.518, 8.87], [1.882, 7.683, 8.919], [5.774, 11.524, 8.95], [3.844, 3.846, 10.095], [0.036, 3.816, 10.153], [3.877, 7.715, 10.2], [3.782, 11.526, 10.258], [7.589, 7.675, 10.263], [0.033, 11.503, 10.342], [3.923, 5.739, 11.47], [3.826, 1.981, 11.528], [7.636, 5.693, 11.562], [0.134, 1.975, 11.62], [3.725, 9.596, 11.648], [7.587, 9.542, 11.736], [1.966, 5.816, 12.69], [5.809, 2.072, 12.75], [5.747, 5.375, 12.985], [2.025, 2.216, 13.067], [5.588, 9.795, 13.066], [1.815, 9.229, 13.08], [2.646, 11.402, 13.965], [5.487, 7.53, 14.058], [5.364, 0.375, 14.38], [2.413, 4.284, 14.453], [2.218, 7.293, 14.625], [5.44, 3.521, 14.661], [0.156, 10.948, 14.994], [7.126, 5.702, 15.478], [4.394, 9.542, 15.578], [4.588, 5.601, 15.56], [1.665, 1.907, 15.583], [1.908, 9.423, 15.578], [6.992, 1.738, 15.614], [3.509, 0.145, 16.28], [6.13, 7.828, 16.337], [0.856, 4.009, 16.344], [3.67, 3.444, 16.467], [0.874, 7.179, 16.65], [6.068, 10.967, 16.668], [3.377, 7.837, 16.898], [6.029, 4.022, 17.034], [2.654, 5.521, 17.071], [5.162, 1.635, 17.096], [0.902, 0.117, 17.144], [0.064, 9.259, 17.239], [2.646, 10.096, 17.892], [5.204, 6.283, 17.871], [0.036, 2.422, 17.914], [5.205, 9.126, 18.357], [0.111, 5.298, 18.325], [2.639, 1.427, 18.281], [6.871, 11.446, 18.922], [1.79, 7.58, 18.934], [4.27, 3.762, 18.856], [4.442, 11.464, 18.944], [7.024, 7.558, 18.964], [1.867, 3.717, 18.961], [3.445, 5.934, 19.657], [5.982, 2.14, 19.599], [0.906, 9.816, 19.653], [3.438, 9.022, 20.076], [5.989, 5.167, 19.984], [0.893, 1.327, 20.04], [6.028, 9.782, 20.53], [0.9, 5.918, 20.518], [3.463, 2.092, 20.469], [5.204, 7.362, 20.643], [0.09, 3.496, 20.657], [2.665, 11.239, 20.651], [0.085, 8.219, 21.274], [2.63, 4.352, 21.273], [5.223, 0.534, 21.262], [2.642, 7.249, 21.726], [5.211, 3.387, 21.646], [0.101, 11.099, 21.674], [4.356, 9.545, 22.35], [6.878, 5.689, 22.294], [1.843, 1.839, 22.403], [1.9, 9.536, 22.36], [4.424, 5.63, 22.327], [7.016, 1.83, 22.392]]}}, {"contact_face": "(100)", "contact_strains_percent": [3.8, 3.8], "area_angstrom2": 118.4, "formula": "Au60Be54Si136", "electron_barrier_eV": 0.65, "hole_barrier_eV": 0.47, "interface_energy_J_per_m2": 0.86, "k_mesh": [4, 4, 1], "largest_force_eV_per_angstrom": 0.081, "relaxation_settled": true, "thickest_mixed_layer_angstrom": 0.0, "contact_atoms": 114, "contact_atoms_over_3.6_angstrom_from_the_semiconductors": 80, "structure_from_the_learned_potential": {"lattice_angstrom": [[7.693, 7.693, 0.0], [-7.693, 7.693, 0.0], [-2.994, 0.879, 36.612]], "species": ["Be", "Au", "Au", "Au", "Au", "Be", "Be", "Be", "Au", "Be", "Be", "Be", "Be", "Au", "Au", "Be", "Au", "Be", "Au", "Au", "Be", "Au", "Be", "Be", "Au", "Au", "Au", "Be", "Au", "Be", "Au", "Be", "Be", "Au", "Au", "Au", "Au", "Si", "Si", "Si", "Si", "Si", "Si", "Si", "Si", "Si", "Si", "Si", "Si", "Si", "Si", "Si", "Si", "Si", "Si", "Si", "Si", "Si", "Si", "Si", "Si", "Si", "Si", "Si", "Si", "Si", "Si", "Si", "Si", "Si", "Si", "Si", "Si", "Si", "Si", "Si", "Si", "Si", "Si", "Si", "Si", "Si", "Si", "Si", "Si", "Si", "Si", "Si", "Si", "Si", "Si", "Si", "Si", "Si", "Si", "Si", "Si", "Si", "Si", "Si", "Si", "Si", "Si", "Si", "Si", "Si", "Si", "Si", "Si", "Si", "Si", "Si", "Si", "Si", "Si", "Si", "Si", "Si", "Si", "Si", "Si", "Si", "Si", "Si", "Si", "Si", "Si", "Si", "Si", "Si", "Si", "Si", "Si", "Si", "Si", "Si", "Si", "Si", "Si", "Si", "Si", "Si", "Si", "Si", "Si", "Si", "Si", "Si", "Si", "Si", "Si", "Si", "Si", "Si", "Si", "Si", "Si", "Si", "Si", "Si", "Si", "Si", "Si", "Si", "Si", "Si", "Si", "Si", "Si", "Si", "Si", "Si", "Si", "Au", "Au", "Au", "Au", "Au", "Au", "Au", "Au", "Be", "Au", "Be", "Au", "Be", "Be", "Be", "Be", "Be", "Be", "Au", "Au", "Au", "Au", "Be", "Be", "Au", "Be", "Be", "Au", "Au", "Au", "Be", "Au", "Be", "Au", "Be", "Be", "Be", "Au", "Au", "Au", "Au", "Au", "Be", "Be", "Be", "Be", "Be", "Be", "Be", "Be", "Be", "Be", "Au", "Au", "Au", "Au", "Au", "Au", "Au", "Au", "Au", "Au", "Be", "Be", "Be", "Be", "Be", "Be", "Be", "Be", "Be", "Be", "Au", "Au", "Au", "Au", "Au"], "cartesian_positions_angstrom": [[-4.883, 5.196, -16.123], [-1.482, 8.226, -16.142], [3.049, 6.777, -16.043], [-3.035, 3.68, -16.085], [1.454, 2.132, -16.044], [-0.42, 3.759, -16.055], [-3.401, 9.935, -16.029], [1.151, 8.38, -16.042], [-0.121, 12.807, -15.925], [5.715, 6.936, -15.79], [-6.544, 7.203, -15.605], [3.969, 9.01, -15.422], [-0.781, 10.445, -15.326], [-4.25, 7.729, -15.371], [-2.904, 12.298, -15.296], [-2.155, 5.962, -15.28], [1.937, 10.597, -15.225], [2.4, 4.455, -15.225], [-1.342, 1.625, -15.173], [0.398, 6.092, -15.158], [0.653, 2.891, -13.945], [1.999, 13.323, -13.956], [-3.816, 4.185, -13.913], [-2.42, 8.711, -13.9], [-4.488, 10.197, -13.797], [0.114, 8.844, -13.762], [-1.357, 4.218, -13.721], [2.071, 7.33, -13.715], [4.475, 7.529, -13.656], [0.381, 11.507, -13.684], [-0.376, 14.903, -13.688], [-5.722, 8.051, -13.424], [-0.779, 6.759, -13.192], [-1.87, 10.986, -12.954], [-3.055, 6.571, -12.986], [1.634, 4.728, -12.843], [2.359, 11.015, -12.296], [3.777, 3.859, -11.672], [3.237, 7.652, -11.557], [-3.032, 3.926, -11.569], [0.746, 7.754, -11.527], [-7.079, 7.684, -11.502], [0.015, 11.492, -11.448], [-0.485, 3.802, -11.443], [-4.547, 7.791, -11.398], [3.773, 9.632, -10.343], [0.044, 5.806, -10.287], [3.818, 5.762, -10.269], [-3.766, 5.802, -10.246], [-0.008, 1.874, -10.209], [0.086, 13.467, -10.198], [-3.945, 9.705, -10.187], [0.062, 9.576, -10.134], [5.782, 5.814, -8.92], [5.712, 9.549, -8.914], [-1.954, 9.581, -8.884], [-1.87, 5.9, -8.87], [1.934, 5.719, -8.845], [1.995, 13.392, -8.837], [1.968, 9.658, -8.787], [1.874, 1.979, -8.784], [-1.922, 3.863, -7.584], [-1.918, 11.552, -7.554], [-5.762, 7.675, -7.508], [1.943, 7.677, -7.498], [5.751, 7.682, -7.486], [-1.927, 7.735, -7.44], [1.947, 11.538, -7.416], [1.904, 3.864, -7.418], [0.002, -0.007, -6.137], [-0.042, 3.849, -6.126], [3.891, 11.543, -6.124], [-3.862, 7.695, -6.112], [-3.822, 11.543, -6.131], [3.844, 7.682, -6.116], [0.019, 7.701, -6.121], [-0.018, 11.542, -6.129], [0.0, 1.923, -4.76], [0.0, 5.77, -4.76], [-3.846, 5.77, -4.76], [-3.846, 9.616, -4.76], [3.846, 5.77, -4.76], [3.846, 9.616, -4.76], [0.0, 9.616, -4.76], [0.0, 13.462, -4.76], [-5.77, 5.77, -3.4], [1.923, 1.923, -3.4], [-1.923, 1.923, -3.4], [-1.923, 5.77, -3.4], [-1.923, 9.616, -3.4], [5.77, 5.77, -3.4], [1.923, 5.77, -3.4], [1.923, 9.616, -3.4], [-5.77, 7.693, -2.04], [1.923, 3.846, -2.04], [-1.923, 3.846, -2.04], [-1.923, 7.693, -2.04], [-1.923, 11.539, -2.04], [5.77, 7.693, -2.04], [1.923, 7.693, -2.04], [1.923, 11.539, -2.04], [3.846, 11.539, -0.68], [-3.846, 7.693, -0.68], [0.0, 0.0, -0.68], [0.0, 3.846, -0.68], [0.0, 7.693, -0.68], [0.0, 11.539, -0.68], [3.846, 3.846, -0.68], [3.846, 7.693, -0.68], [-3.846, 5.77, 0.68], [-3.846, 9.616, 0.68], [0.0, 1.923, 0.68], [0.0, 5.77, 0.68], [0.0, 9.616, 0.68], [0.0, 13.462, 0.68], [3.846, 5.77, 0.68], [3.846, 9.616, 0.68], [-1.923, 1.923, 2.04], [-1.923, 5.77, 2.04], [1.923, 13.462, 2.04], [-5.77, 9.616, 2.04], [1.923, 5.77, 2.04], [1.923, 9.616, 2.04], [-1.923, 9.616, 2.04], [5.77, 5.77, 2.04], [-1.923, 3.846, 3.4], [-1.923, 7.693, 3.4], [-5.77, 7.693, 3.4], [1.923, 3.846, 3.4], [1.923, 7.693, 3.4], [1.923, 11.539, 3.4], [-1.923, 11.539, 3.4], [5.77, 7.693, 3.4], [0.0, 0.0, 4.76], [0.0, 3.846, 4.76], [-3.846, 3.846, 4.76], [-3.846, 7.693, 4.76], [3.846, 3.846, 4.76], [3.846, 7.693, 4.76], [0.0, 7.693, 4.76], [0.0, 11.539, 4.76], [0.043, 1.923, 6.086], [-0.009, 5.774, 6.139], [-3.891, 5.756, 6.115], [-3.845, 9.62, 6.136], [3.885, 5.773, 6.12], [3.873, 9.62, 6.141], [-0.037, 9.615, 6.114], [-0.027, 13.455, 6.146], [1.969, 5.829, 7.45], [1.888, 9.623, 7.438], [-1.984, 5.753, 7.47], [1.917, 1.949, 7.484], [-1.827, 1.891, 7.467], [1.893, 13.425, 7.503], [-1.936, 9.604, 7.531], [5.76, 5.776, 7.57], [-5.824, 7.688, 8.809], [1.962, 3.924, 8.803], [-1.861, 3.822, 8.822], [1.948, 7.74, 8.843], [-1.97, 7.636, 8.869], [-1.906, 11.516, 8.937], [1.87, 11.485, 8.896], [5.792, 7.738, 8.932], [3.875, 10.801, 9.991], [0.007, 7.508, 10.135], [3.844, 8.266, 10.195], [0.084, 4.243, 10.179], [-3.943, 7.58, 10.195], [-3.878, 11.564, 10.237], [0.033, 15.339, 10.273], [-0.014, 11.308, 10.36], [-4.523, 5.349, 11.095], [0.375, 2.109, 11.393], [3.36, 5.968, 11.524], [-4.429, 9.575, 11.615], [-1.968, 3.934, 11.725], [0.366, 13.325, 11.773], [-0.033, 9.259, 11.797], [0.243, 5.951, 12.015], [1.919, 4.001, 12.263], [3.398, 10.113, 12.37], [-4.996, 7.337, 12.463], [-2.562, 7.197, 12.467], [4.175, 7.87, 12.5], [-3.424, 11.726, 12.55], [-7.498, 7.852, 12.584], [1.276, 11.2, 12.655], [-0.983, 11.463, 12.685], [-5.848, 9.384, 13.667], [1.912, 7.784, 13.668], [6.151, 6.543, 13.71], [-2.57, 9.752, 13.758], [0.134, 3.428, 13.823], [-0.755, 7.878, 13.832], [3.655, 6.136, 13.944], [-4.33, 4.968, 13.891], [-2.513, 3.343, 13.967], [0.195, 12.607, 14.207], [-6.265, 7.132, 14.508], [0.139, 10.173, 14.567], [2.925, 3.976, 14.567], [1.035, 5.693, 14.517], [4.594, 8.732, 14.622], [-2.269, 11.973, 14.585], [-1.508, 5.613, 14.631], [-0.59, 1.1, 14.607], [2.571, 10.313, 14.629], [-3.62, 7.238, 14.613], [0.14, 7.648, 16.029], [-1.482, 2.995, 16.111], [4.653, 6.126, 16.142], [-4.536, 9.137, 15.92], [1.581, 12.31, 16.088], [-1.799, 9.256, 16.023], [-3.337, 4.691, 16.064], [2.756, 7.741, 16.063], [1.174, 3.066, 16.032], [-0.356, 13.947, 16.141], [0.991, 9.904, 16.838], [-0.595, 5.317, 16.858], [5.527, 8.362, 16.884], [-3.704, 11.412, 16.799], [-5.204, 6.869, 16.802], [-2.684, 7.03, 16.853], [3.454, 10.077, 16.884], [1.904, 5.447, 16.87], [0.369, 0.812, 16.871], [-1.205, 11.634, 16.81], [1.847, 8.038, 18.343], [0.311, 3.432, 18.318], [6.428, 6.507, 18.403], [-2.753, 9.592, 18.241], [-4.288, 4.975, 18.27], [-0.829, 7.942, 18.289], [-2.408, 3.347, 18.347], [3.734, 6.401, 18.387], [-5.433, 9.483, 18.23], [0.636, 12.582, 18.32], [0.947, 5.776, 19.103], [-0.611, 1.228, 19.02], [-2.117, 11.934, 19.107], [-3.56, 7.25, 19.124], [2.521, 10.384, 19.083], [-0.006, 10.231, 19.041], [-1.54, 5.62, 19.115], [4.542, 8.663, 19.167], [3.09, 4.036, 19.083], [-6.093, 7.132, 19.074]]}, "structure_relaxed_in_r2scan": {"lattice_angstrom": [[7.693, 7.693, 0.0], [-7.693, 7.693, 0.0], [-2.991, 0.953, 36.481]], "species": ["Be", "Au", "Au", "Au", "Au", "Be", "Be", "Be", "Au", "Be", "Be", "Be", "Be", "Au", "Au", "Be", "Au", "Be", "Au", "Au", "Be", "Au", "Be", "Be", "Au", "Au", "Au", "Be", "Au", "Be", "Au", "Be", "Be", "Au", "Au", "Au", "Au", "Si", "Si", "Si", "Si", "Si", "Si", "Si", "Si", "Si", "Si", "Si", "Si", "Si", "Si", "Si", "Si", "Si", "Si", "Si", "Si", "Si", "Si", "Si", "Si", "Si", "Si", "Si", "Si", "Si", "Si", "Si", "Si", "Si", "Si", "Si", "Si", "Si", "Si", "Si", "Si", "Si", "Si", "Si", "Si", "Si", "Si", "Si", "Si", "Si", "Si", "Si", "Si", "Si", "Si", "Si", "Si", "Si", "Si", "Si", "Si", "Si", "Si", "Si", "Si", "Si", "Si", "Si", "Si", "Si", "Si", "Si", "Si", "Si", "Si", "Si", "Si", "Si", "Si", "Si", "Si", "Si", "Si", "Si", "Si", "Si", "Si", "Si", "Si", "Si", "Si", "Si", "Si", "Si", "Si", "Si", "Si", "Si", "Si", "Si", "Si", "Si", "Si", "Si", "Si", "Si", "Si", "Si", "Si", "Si", "Si", "Si", "Si", "Si", "Si", "Si", "Si", "Si", "Si", "Si", "Si", "Si", "Si", "Si", "Si", "Si", "Si", "Si", "Si", "Si", "Si", "Si", "Si", "Si", "Si", "Si", "Si", "Au", "Au", "Au", "Au", "Au", "Au", "Au", "Au", "Be", "Au", "Be", "Au", "Be", "Be", "Be", "Be", "Be", "Be", "Au", "Au", "Au", "Au", "Be", "Be", "Au", "Be", "Be", "Au", "Au", "Au", "Be", "Au", "Be", "Au", "Be", "Be", "Be", "Au", "Au", "Au", "Au", "Au", "Be", "Be", "Be", "Be", "Be", "Be", "Be", "Be", "Be", "Be", "Au", "Au", "Au", "Au", "Au", "Au", "Au", "Au", "Au", "Au", "Be", "Be", "Be", "Be", "Be", "Be", "Be", "Be", "Be", "Be", "Au", "Au", "Au", "Au", "Au"], "cartesian_positions_angstrom": [[-4.875, 5.099, -16.052], [-1.451, 8.127, -16.068], [3.035, 6.654, -15.994], [-3.045, 3.639, -16.034], [1.368, 2.041, -15.644], [-0.438, 3.653, -15.933], [-3.345, 9.814, -15.93], [1.235, 8.304, -15.941], [-0.14, 12.666, -15.853], [5.675, 6.791, -15.71], [-6.473, 7.002, -15.667], [3.82, 8.908, -15.33], [-0.927, 10.41, -15.202], [-4.216, 7.599, -15.418], [-2.884, 12.168, -15.267], [-2.191, 5.918, -15.234], [1.973, 10.519, -15.156], [2.456, 4.242, -15.368], [-1.522, 1.536, -15.118], [0.42, 5.952, -15.092], [0.771, 3.456, -13.778], [1.958, 13.279, -13.905], [-3.832, 4.223, -13.892], [-2.348, 8.66, -13.887], [-4.382, 9.98, -13.591], [0.172, 8.787, -13.749], [-1.436, 4.24, -13.691], [2.111, 7.387, -13.756], [4.47, 7.416, -13.592], [0.43, 11.384, -13.62], [-0.388, 14.862, -13.725], [-5.82, 8.026, -13.576], [-0.886, 6.785, -13.304], [-1.774, 10.884, -12.898], [-3.122, 6.561, -12.893], [2.357, 4.975, -13.065], [2.378, 11.15, -12.155], [4.006, 3.847, -11.536], [3.225, 7.679, -11.521], [-2.972, 3.976, -11.559], [0.757, 7.757, -11.518], [-7.152, 7.675, -11.528], [0.036, 11.473, -11.359], [-0.421, 3.805, -11.507], [-4.668, 7.914, -11.486], [3.716, 9.667, -10.333], [0.051, 5.794, -10.308], [3.833, 5.8, -10.219], [-3.752, 5.88, -10.3], [-0.038, 1.876, -10.237], [0.065, 13.479, -10.18], [-3.966, 9.698, -10.128], [0.029, 9.536, -10.092], [5.786, 5.834, -8.875], [5.688, 9.573, -8.933], [-1.97, 9.554, -8.844], [-1.866, 5.913, -8.894], [1.921, 5.713, -8.844], [2.002, 13.422, -8.869], [1.944, 9.655, -8.763], [1.829, 1.988, -8.775], [-1.932, 3.876, -7.606], [-1.926, 11.55, -7.549], [-5.765, 7.684, -7.517], [1.942, 7.671, -7.498], [5.742, 7.716, -7.472], [-1.924, 7.712, -7.414], [1.952, 11.562, -7.429], [1.887, 3.867, -7.409], [0.002, -0.003, -6.138], [-0.059, 3.852, -6.127], [3.892, 11.547, -6.13], [-3.869, 7.692, -6.11], [-3.832, 11.542, -6.13], [3.837, 7.684, -6.109], [0.025, 7.698, -6.114], [-0.017, 11.546, -6.135], [0.0, 1.923, -4.76], [0.0, 5.77, -4.76], [-3.846, 5.77, -4.76], [-3.846, 9.616, -4.76], [3.846, 5.77, -4.76], [3.846, 9.616, -4.76], [0.0, 9.616, -4.76], [0.0, 13.462, -4.76], [-5.77, 5.77, -3.4], [1.923, 1.923, -3.4], [-1.923, 1.923, -3.4], [-1.923, 5.77, -3.4], [-1.923, 9.616, -3.4], [5.77, 5.77, -3.4], [1.923, 5.77, -3.4], [1.923, 9.616, -3.4], [-5.77, 7.693, -2.04], [1.923, 3.846, -2.04], [-1.923, 3.846, -2.04], [-1.923, 7.693, -2.04], [-1.923, 11.539, -2.04], [5.77, 7.693, -2.04], [1.923, 7.693, -2.04], [1.923, 11.539, -2.04], [3.846, 11.539, -0.68], [-3.846, 7.693, -0.68], [0.0, 0.0, -0.68], [0.0, 3.846, -0.68], [0.0, 7.693, -0.68], [0.0, 11.539, -0.68], [3.846, 3.846, -0.68], [3.846, 7.693, -0.68], [-3.846, 5.77, 0.68], [-3.846, 9.616, 0.68], [0.0, 1.923, 0.68], [0.0, 5.77, 0.68], [0.0, 9.616, 0.68], [0.0, 13.462, 0.68], [3.846, 5.77, 0.68], [3.846, 9.616, 0.68], [-1.923, 1.923, 2.04], [-1.923, 5.77, 2.04], [1.923, 13.462, 2.04], [-5.77, 9.616, 2.04], [1.923, 5.77, 2.04], [1.923, 9.616, 2.04], [-1.923, 9.616, 2.04], [5.77, 5.77, 2.04], [-1.923, 3.846, 3.4], [-1.923, 7.693, 3.4], [-5.77, 7.693, 3.4], [1.923, 3.846, 3.4], [1.923, 7.693, 3.4], [1.923, 11.539, 3.4], [-1.923, 11.539, 3.4], [5.77, 7.693, 3.4], [0.0, 0.0, 4.76], [0.0, 3.846, 4.76], [-3.846, 3.846, 4.76], [-3.846, 7.693, 4.76], [3.846, 3.846, 4.76], [3.846, 7.693, 4.76], [0.0, 7.693, 4.76], [0.0, 11.539, 4.76], [0.038, 1.92, 6.081], [0.001, 5.782, 6.144], [-3.878, 5.76, 6.113], [-3.847, 9.622, 6.135], [3.89, 5.775, 6.114], [3.883, 9.62, 6.143], [-0.025, 9.616, 6.11], [-0.024, 13.465, 6.15], [1.98, 5.848, 7.452], [1.904, 9.628, 7.437], [-1.97, 5.761, 7.476], [1.911, 1.949, 7.483], [-1.822, 1.894, 7.471], [1.905, 13.447, 7.498], [-1.931, 9.62, 7.512], [5.759, 5.785, 7.567], [-5.833, 7.7, 8.824], [1.967, 3.936, 8.776], [-1.827, 3.829, 8.819], [1.955, 7.76, 8.859], [-1.987, 7.667, 8.859], [-1.888, 11.525, 8.927], [1.906, 11.503, 8.875], [5.781, 7.744, 8.941], [3.912, 10.911, 10.008], [-0.016, 7.596, 10.114], [3.841, 8.268, 10.234], [0.108, 4.18, 10.192], [-3.939, 7.67, 10.209], [-3.86, 11.527, 10.193], [0.01, 15.286, 10.275], [0.032, 11.313, 10.315], [-4.53, 5.463, 11.136], [0.307, 2.067, 11.416], [3.332, 5.909, 11.493], [-4.455, 9.628, 11.659], [-2.02, 4.047, 11.805], [0.342, 13.266, 11.793], [-0.007, 9.312, 11.787], [0.274, 5.984, 11.936], [1.774, 3.97, 12.228], [3.431, 9.977, 12.267], [-4.951, 7.425, 12.523], [-2.543, 7.228, 12.497], [4.264, 7.761, 12.488], [-3.469, 11.721, 12.536], [-7.624, 7.796, 12.562], [1.305, 11.228, 12.685], [-0.995, 11.463, 12.745], [-6.036, 9.319, 13.529], [1.956, 7.751, 13.649], [6.126, 6.449, 13.711], [-2.474, 9.776, 13.722], [0.075, 3.403, 13.874], [-0.608, 7.757, 13.752], [3.669, 6.077, 13.959], [-4.491, 4.77, 13.839], [-2.54, 3.272, 13.991], [0.15, 12.564, 14.294], [-6.289, 7.09, 14.472], [0.211, 10.094, 14.543], [2.837, 3.904, 14.478], [0.956, 5.683, 14.427], [4.625, 8.697, 14.588], [-2.429, 11.982, 14.568], [-1.595, 5.55, 14.582], [-0.602, 1.059, 14.575], [2.598, 10.156, 14.569], [-3.75, 6.995, 14.618], [0.157, 7.614, 16.005], [-1.51, 3.004, 16.161], [4.667, 6.168, 16.171], [-4.54, 9.112, 15.817], [1.544, 12.301, 16.144], [-1.761, 9.243, 16.016], [-3.415, 4.684, 16.005], [2.762, 7.732, 16.056], [1.19, 3.051, 16.063], [-0.381, 13.987, 16.159], [1.027, 9.883, 16.808], [-0.543, 5.291, 16.743], [5.556, 8.395, 16.884], [-3.694, 11.305, 16.669], [-5.152, 6.845, 16.7], [-2.682, 7.038, 16.754], [3.466, 10.066, 16.839], [1.908, 5.424, 16.781], [0.356, 0.836, 16.858], [-1.249, 11.616, 16.681], [1.847, 8.023, 18.327], [0.308, 3.438, 18.347], [6.418, 6.567, 18.429], [-2.725, 9.545, 18.217], [-4.232, 4.926, 18.242], [-0.841, 7.939, 18.252], [-2.398, 3.281, 18.462], [3.68, 6.418, 18.358], [-5.415, 9.482, 18.186], [0.517, 12.618, 18.313], [0.934, 5.786, 19.016], [-0.766, 1.374, 18.974], [-2.074, 11.937, 19.016], [-3.508, 7.224, 19.06], [2.471, 10.402, 18.997], [-0.007, 10.266, 18.943], [-1.533, 5.604, 18.994], [4.496, 8.688, 19.164], [3.138, 4.003, 18.959], [-5.998, 7.119, 18.936]]}}], "notes_on_the_results": {"notes": ["the chemical potentials given are in the middle of the range that the two crystals allow; the search could add or remove atoms at those, as if from a reservoir, and the interface energy includes what that gained; had the two crystals been their only source, with pure elements left over, the same cells would give about 0.9 J/m², or less if those elements reacted in turn"]}, "run_times": ["structure search with the learned potential PET-MAD, 2 runs (200 to 250 atoms): 1,044 to 1,525 s each on 16 vCPUs (AMD EPYC).", "r²SCAN relaxation in our DFT code, 2 runs (200 to 250 atoms): 197 to 425 s each on 16 vCPUs (AMD EPYC, Intel Xeon).", "r²SCAN single point in our DFT code (200 atoms): 478 s on 16 vCPUs (AMD EPYC).", "r²SCAN single point in our DFT code (250 atoms): 210 s on 60 vCPUs (AMD EPYC)."]}